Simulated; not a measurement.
{"formula": "GdCuSn", "space_group": "P6_3mc", "property": "magnetic ground state among collinear orders", "method": {"name": "r²SCAN", "program": "dft", "known_error": "On compounds whose moments are Gd's in our tests, it told rightly whether a magnet has a net moment or is an antiferromagnet in 74 of 88, and gave a net moment to 14 of the 68 antiferromagnets. Its competing phases and elements may have used one too. Put on one zero, their energies agreed within 0.13 meV per atom in nine of ten, but about one magnetic run in fifty ended in another state."}, "notes": ["The moments are spins alone, and a site's is that within a sphere whose radius is about 0.4 of its atom's shortest bond.", "The values with spin–orbit coupling rest on a further run, with no atom moved and the spins started along c. All the others leave it out.", "A real form can lie above another if it is made at high pressure or temperature. DFT can also misrank two forms, as r²SCAN puts rutile above anatase, and hcp Co above bcc.", "r²SCAN can choose the wrong magnetic order in a metal."], "caution": "Some of these results are doubtful; see the notes after them.", "values": {"magnetic_order": "antiferromagnetic", "kind_of_order_is_decided_in_this_method": true, "net_moment_μB_per_formula_unit": 0.0, "site_moments_μB": {"Gd": [7.11, -7.11]}, "with_spin_orbit": {"sizes_of_spin_moments_μB": {"Gd": 7.08}}, "without_it_on_the_same_k_points": {"sizes_of_spin_moments_μB": {"Gd": 7.11}}, "list_of_orders": [{"order": "the ground state's order (spins opposed in none of the Gd–Gd pairs at 3.69 Å and 2/3 at 4.54 Å)", "energy_meV_per_magnetic_atom": -11.8}, {"order": "spins opposed in half of the Gd–Gd pairs at 3.69 Å and 2/3 at 4.54 Å", "energy_meV_per_magnetic_atom": -1.1}, {"order": "parallel spins", "energy_meV_per_magnetic_atom": 0}, {"order": "spins opposed in half of the Gd–Gd pairs at 3.69 Å and none at 4.54 Å", "energy_meV_per_magnetic_atom": 0.4}, {"order": "spins opposed in all of the Gd–Gd pairs at 3.69 Å and 2/3 at 4.54 Å", "energy_meV_per_magnetic_atom": 1.6}]}, "structure": {"cell": {"a": 4.539, "c": 7.38}, "sites": [["Gd", "2a", 0, 0, 0], ["Cu", "2b", "1/3", "2/3", 0.1818], ["Sn", "2b", "1/3", "2/3", 0.7688]], "relaxed_in": "r²SCAN", "starting_structure": "a calculated one from the Materials Project"}, "measured": ["The measured magnetic order is antiferromagnetic, from the magnetic susceptibility, on a polycrystal, at low temperature (Baran et al., Journal of Alloys and Compounds, 1997).", "A real order can be non-collinear, or repeat over a longer distance than any of the few arrangements that are calculated."], "ground_state": {"method": "r²SCAN", "program": "dft", "energy_above_hull_meV_per_atom": 6}, "notes_on_the_results": {"notes": ["By their coarse meshes of k-points, the list's energies can be several meV off.", "The crystal lies 6 meV per atom above another structure of this formula, one built by analogy with a form of GdAuSn, in space group F-43m.", "Spins are parallel out to 3.69 Å, and opposed in 2/3 of the Gd–Gd pairs at 4.54 Å and in 2/3 at 5.85 Å. The spins form alternating (100) layers, 3.9 Å apart.", "This is the lowest state found from six collinear starts. The list's distances and energies, per Gd, are from rougher runs with fewer k-points, on the structure relaxed from parallel spins. With the full k-points, and relaxed only where that promised a gain, this state lies 12.4 meV per Gd below parallel spins. Relaxing this order promised next to no gain, so its structure is the one to which the parallel start relaxed. The list leaves out further states, from +5.5 up."]}}